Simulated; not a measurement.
{"formula": "InS", "space_group": "I4/mmm", "property": "point defect", "of": {"defect": "S vacancy"}, "method": {"name": "HSE06 supercell at one k-point, with the atoms held where r²SCAN left them after a search in PBEsol, and corrected for its size", "program": "VASP 6.6.1, with our DFT code for the band gap and the permittivities, and pydefect 0.10.1 for the correction", "known_error": "Seven anion vacancies' levels were 0.5 eV from measured ones on average."}, "notes": ["Charges from +2 to −2 were calculated, in a supercell of 48 atoms whose images lie 11.3 Å apart. There, at one mean-value k-point, away from Γ, VASP relaxed 15 defect structures with PBEsol, and then, with r²SCAN, the best at each charge that the defect held. A relaxation stops, often at its first step in the second functional, once it is predicted to gain under 4 meV more in the first or 8 meV in the second, and that gain is counted. One that runs out of steps may have up to 50 meV left. The size correction (after Kumagai and Oba) uses a static permittivity of 18 to over 200 by axis.", "A shallow level's depth isn't the hybrid's own, since the model takes its mass and permittivity from the study in r²SCAN."], "caution": "Some of these results are doubtful; see the notes after them.", "structure": {"cell": {"a": 3.981, "c": 11.272}, "sites": [["In", "4e", 0, 0, 0.124], ["S", "4e", 0, 0, 0.3481]], "relaxed_in": "r²SCAN", "starting_structure": "a calculated one from the Materials Cloud three-dimensional crystals database, as copied in the data set Massive Atomic Diversity"}, "values": {"host_band_gap_eV": 0.62, "stable_charges": [2, 1, 0], "transition_levels": [{"charges": "+2/+1", "above_valence_band_eV": 0.62, "below_conduction_band_eV": 0.0, "kind": "shallow donor"}, {"charges": "+1/0", "above_valence_band_eV": 0.62, "below_conduction_band_eV": 0.0, "kind": "shallow donor"}]}, "ground_state": {"method": "r²SCAN", "program": "our DFT code", "energy_above_hull_meV_per_atom": 44, "magnetic_order": "none"}, "notes_on_the_results": {"notes": ["VASP then ran HSE06 on three of the defect's structures and on the perfect cell, with the atoms held. Those are the states that were stable in r²SCAN or might become so, and the hybrid hasn't tested any other charge. The valence-band top is the perfect cell's highest level, moved by r²SCAN's step from its k-point to the true top, and the gap of 0.6 eV is HSE06's by our DFT code.", "As the Fermi level rises through the gap, the defect's charge goes from +2 to +1, then 0. (+2/+1) is shallow: no deeper state of its electron was found, and a hydrogen-like model with a calculated band mass of 0.34 free-electron masses binds it by under 0.01 eV. (+1/0) is shallow: no deeper state of its electron was found, and a hydrogen-like model with a calculated band mass of 0.34 free-electron masses binds it by under 0.01 eV. No negative state was found to be stable in the gap.", "Counting from the valence-band top, the study from r²SCAN's energies, in the same gap, has (+2/+1) shallow, under 0.01 eV from the conduction-band bottom by a hydrogen-like model; (+1/0) shallow, under 0.01 eV from the conduction-band bottom by a hydrogen-like model.", "At a charge of +2, its 5 nearest In (at first 2.53 to 2.83 Å away) move by 0.1 to 0.4 Å outwards.", "No search was made for a distortion that traps its electron on the host's atoms, and one so light is taken to stay free.", "The remaining notes are on the crystal's structure and ground state.", "The crystal lies 44 meV per atom above another structure of this formula, one built by analogy with a form of InSe, in space group P6_3/mmc.", "Another structure of this formula, a measured one (COD 1540925) in space group Pnnm, lies 39 meV per atom below the crystal.", "In r²SCAN, a gap as narrow as this crystal's is often half the real one, or less."]}, "run_times": {"this_property": ["Our DFT code, r²SCAN single point (4 atoms, 100 k-points): 4 s on 4 vCPUs (Intel Xeon).", "Our DFT code, HSE06 single point with band energies (4 atoms, 243 k-points, bands at 4 k-points): 24 s on 16 vCPUs (AMD EPYC).", "Our DFT code, r²SCAN single point with band energies (4 atoms, 243 k-points, bands at 4 k-points): 5 s on 4 vCPUs (AMD EPYC).", "Our DFT code, r²SCAN DFPT Γ-point phonons, permittivity and Born charges with their ground state (4 atoms, 243 k-points, 1,125-point k-mesh for the density and further k-points of its own for the field's response): 52 s on 4 vCPUs (Intel Xeon).", "Our DFT code, r²SCAN DFPT Γ-point phonons with their ground state (4 atoms, 972 k-points): 53 s on 4 vCPUs (Intel Xeon Platinum 8259CL).", "pydefect, finite-size charge corrections, 18 runs: 2 to 4 s each on 4 vCPUs (AMD EPYC), summing to 53 s.", "Its runs, timed or not, include those on the perfect crystal, and the semilocal search for the defect's structures."]}}